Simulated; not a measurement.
{"formula": "C26H34N4O6S2", "space_group": "P-1", "property": "spin–orbit splittings at the band edges", "method": {"name": "r²SCAN with spin–orbit coupling", "program": "dft", "known_error": "In our tests on 11 semiconductors with no atom heavier than tellurium, r²SCAN's split-off energies were typically 5% under the measured ones (in Carrier and Wei, arXiv:cond-mat/0403409), while its gaps are usually too narrow, and its spin splittings have had only one test against measurement (Sakano et al., arXiv:1205.3005)."}, "notes": ["The bands, and so the gap, were made self-consistent with spin–orbit coupling, with no atom moved.", "The crystal has an inversion, which with time reversal keeps every level twofold, so no band's spins are split.", "Coordinates of k are in the reciprocal axes of the conventional cell.", "The remaining notes are on the crystal's structure and ground state.", "In a crystal of molecules, the gap in r²SCAN+rVV10 was typically 35 to 45% narrower than by G₀W₀ in our tests."], "structure": {"cell": {"a": 7.159, "b": 10.482, "c": 10.336, "alpha": 108.04, "beta": 103.17, "gamma": 108.34}, "sites": [["C", "2i", 0.0066, 0.0329, 0.3527], ["C", "2i", 0.0127, 0.4314, 0.8186], ["C", "2i", 0.0603, 0.7462, 0.5645], ["C", "2i", 0.052, 0.6959, 0.9006], ["C", "2i", 0.0639, 0.954, 0.998], ["C", "2i", 0.0703, 0.2088, 0.099], ["C", "2i", 0.0868, 0.4658, 0.1985], ["C", "2i", 0.1311, 0.8958, 0.6443], ["C", "2i", 0.1548, 0.3352, 0.5172], ["C", "2i", 0.2205, 0.1164, 0.4341], ["C", "2i", 0.2943, 0.1627, 0.7945], ["C", "2i", 0.2946, 0.2673, 0.5169], ["C", "2i", 0.4252, 0.568, 0.6911], ["H", "2i", 0.0269, 0.7737, 0.2597], ["H", "2i", 0.1192, 0.7076, 0.0122], ["H", "2i", 0.1331, 0.484, 0.3137], ["H", "2i", 0.1428, 0.2221, 0.2105], ["H", "2i", 0.1404, 0.9675, 0.1091], ["H", "2i", 0.1641, 0.6903, 0.5604], ["H", "2i", 0.1851, 0.7356, 0.8662], ["H", "2i", 0.1914, 0.9957, 0.9596], ["H", "2i", 0.1997, 0.2486, 0.0614], ["H", "2i", 0.2334, 0.5024, 0.1773], ["H", "2i", 0.3288, 0.0636, 0.4347], ["H", "2i", 0.3553, 0.374, 0.9045], ["H", "2i", 0.4608, 0.3299, 0.5824], ["H", "2i", 0.4226, 0.6643, 0.0572], ["H", "2i", 0.439, 0.6798, 0.7439], ["H", "2i", 0.4655, 0.5271, 0.774], ["H", "2i", 0.4666, 0.4302, 0.3685], ["O", "2i", 0.1078, 0.7079, 0.2665], ["O", "2i", 0.1909, 0.4749, 0.9073], ["O", "2i", 0.212, 0.4819, 0.5957], ["N", "2i", 0.0899, 0.117, 0.7334], ["N", "2i", 0.4256, 0.3031, 0.8807], ["S", "2i", 0.3891, 0.0247, 0.7514]], "relaxed_in": "r²SCAN+rVV10", "starting_structure": "a measured one from the Crystallography Open Database"}, "values": {"r²SCAN_gap_without_the_coupling_eV": 3.51, "r²SCAN_gap_with_the_coupling_eV": 3.51, "valence_top_at": "zone-boundary point k = (0, 0, 0.5)", "conduction_bottom_at": "zone-boundary point k = (−0.5, 0.5, 0.5)", "valence_spin_splitting_meV": 0, "valence_spin_splitting_coefficient_α_eV_Å": 0, "conduction_spin_splitting_meV": 0, "conduction_spin_splitting_coefficient_α_eV_Å": 0}, "ground_state": {"method": "r²SCAN+rVV10", "program": "dft", "energy_above_hull_meV_per_atom": 153, "magnetic_order": "none"}, "notes_on_the_results": {"notes": ["Without the coupling, neither edge is a threefold level that lies clear of the other bands, so no split-off energy is given."]}, "run_times": {"this_property": ["r²SCAN single point, 2 runs (72 atoms): 6 s (16 k-points) and 13 s (72 k-points) on 16 vCPUs (AMD EPYC).", "r²SCAN single point with band energies, 3 runs (72 atoms, 16 k-points): from 15 s (bands at 15 k-points) to 38 s (bands at 78 k-points) on 16 vCPUs, summing to 79 s.", "r²SCAN+SOC single point with band energies (72 atoms, 16 k-points, with a search for the band edges over many further k-points): 19 s on 16 vCPUs (AMD EPYC).", "Together these used 31 vCPU-minutes."]}}